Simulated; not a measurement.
{"series": "surface segregation, as the dopant changes (its sublattice: anion sites; crystal: AlSb; face: (110); cover: none)", "what_changes": "the dopant", "about": "These values are gathered from the members' own records, and the series may have further members that aren't given here. A pair of members is compared in the methods that have both. The methods disagree on it if two put it in opposite orders, each by more than any stated margin, and it's otherwise too close to tell if one is within that margin. Signs are counted likewise. A percentage is null where the mean size is within the margin. Agreement between methods doesn't show that they're right.", "quantities": [{"quantity": "the segregation energy from a deep layer to the lowest site in the outermost layer of the atoms that it replaces, with any cover left in place, in eV", "methods_and_checks": ["Plane-wave PAW DFT on slabs in the DFT code, with no zero-point terms. The structures were relaxed with r²SCAN+rVV10, and any other method is a single point on those. This sort of step missed our check against measurements. Against 6 measured segregation enthalpies on Si(001) and Ge(001), r²SCAN+rVV10 was off by 0.29 eV on average (53% of their mean size), and too low in 4. On the same structures the error was 0.30 eV (53%) in HSE06-D3(BJ), 0.26 eV (47%) in rev-vdW-DF2, 0.28 eV (51%) in RPBE. Of 9 differences over 0.3 eV between those cases, r²SCAN+rVV10 had the right sign in 8, and was off by 0.39 eV (72%) on average. The references are all one laboratory's, from growth that may not have reached equilibrium, and no compound was checked. RPBE has no dispersion term, so can put a state that dispersion binds, as it does a large adsorbed molecule, far too high. The methods' agreement is therefore also counted without it. "], "members": [{"member": "As", "r²SCAN+rVV10": 0.11, "HSE06-D3(BJ)": 0.06, "rev-vdW-DF2": 0.14, "RPBE": 0.13, "ωB97M-V": 0.08}, {"member": "Bi", "r²SCAN+rVV10": -0.3, "HSE06-D3(BJ)": -0.29, "rev-vdW-DF2": -0.31, "RPBE": -0.33, "ωB97M-V": -0.28}, {"member": "C", "note": "The program warned of one of its states in HSE06-D3(BJ).", "r²SCAN+rVV10": 0.06, "HSE06-D3(BJ)": -0.19, "rev-vdW-DF2": 0.35, "RPBE": 0.26}, {"member": "N", "r²SCAN+rVV10": -0.97, "HSE06-D3(BJ)": -1.07, "rev-vdW-DF2": -0.74, "RPBE": -0.82, "ωB97M-V": -1.02}, {"member": "P", "r²SCAN+rVV10": 0.17, "HSE06-D3(BJ)": 0.1, "rev-vdW-DF2": 0.24, "RPBE": 0.22, "ωB97M-V": 0.12}, {"member": "Si", "note": "The program warned of one of its states in HSE06-D3(BJ).", "r²SCAN+rVV10": 0.04, "HSE06-D3(BJ)": -0.29, "rev-vdW-DF2": 0.31, "RPBE": 0.32}, {"member": "Te", "note": "Its own record lists a doubt. Its deep reference's carrier lies at the surface, so the value depends on that depth. The program warned of one of its states in HSE06-D3(BJ).", "r²SCAN+rVV10": -0.77, "HSE06-D3(BJ)": -0.83, "rev-vdW-DF2": -0.63, "RPBE": -0.63}], "agreement": {"margin": 0.03, "all methods but RPBE": {"on_each_member's_sign": {"agree": 5, "disagree": 2}, "on_each_pair's_order": {"agree": 15, "disagree": 4, "too_close_to_tell": 2}}, "all methods": {"on_each_member's_sign": {"agree": 5, "disagree": 2}, "on_each_pair's_order": {"agree": 15, "disagree": 5, "too_close_to_tell": 1}}, "HSE06-D3(BJ) against r²SCAN+rVV10": {"on_each_member's_sign": {"agree": 5, "disagree": 2}, "on_each_pair's_order": {"agree": 19, "disagree": 0, "too_close_to_tell": 2}, "mean_difference": -0.121, "mean_absolute_difference_as_percent_of_the_mean_size": 36.0, "mean_absolute_difference_in_changes_between_members_as_percent_of_their_mean_size": 26.4}, "rev-vdW-DF2 against r²SCAN+rVV10": {"on_each_member's_sign": {"agree": 7, "disagree": 0}, "on_each_pair's_order": {"agree": 16, "disagree": 4, "too_close_to_tell": 1}, "mean_difference": 0.146, "mean_absolute_difference_as_percent_of_the_mean_size": 43.0, "mean_absolute_difference_in_changes_between_members_as_percent_of_their_mean_size": 27.8}, "ωB97M-V against r²SCAN+rVV10": {"on_each_member's_sign": {"agree": 4, "disagree": 0}, "on_each_pair's_order": {"agree": 6, "disagree": 0}, "mean_difference": -0.0275, "mean_absolute_difference_as_percent_of_the_mean_size": 9.7, "mean_absolute_difference_in_changes_between_members_as_percent_of_their_mean_size": 6.0}, "RPBE against r²SCAN+rVV10": {"on_each_member's_sign": {"agree": 7, "disagree": 0}, "on_each_pair's_order": {"agree": 16, "disagree": 4, "too_close_to_tell": 1}, "mean_difference": 0.116, "mean_absolute_difference_as_percent_of_the_mean_size": 36.0, "mean_absolute_difference_in_changes_between_members_as_percent_of_their_mean_size": 25.1}}}, {"quantity": "the segregation energy from a deep layer to the lowest site in the second outermost layer of the atoms that it replaces, with any cover left in place, in eV", "methods_and_checks": ["Plane-wave PAW DFT on slabs in the DFT code, with no zero-point terms. The structures were relaxed with r²SCAN+rVV10, and any other method is a single point on those. This sort of step missed our check against measurements. Against 6 measured segregation enthalpies on Si(001) and Ge(001), r²SCAN+rVV10 was off by 0.29 eV on average (53% of their mean size), and too low in 4. On the same structures the error was 0.30 eV (53%) in HSE06-D3(BJ), 0.26 eV (47%) in rev-vdW-DF2, 0.28 eV (51%) in RPBE. Of 9 differences over 0.3 eV between those cases, r²SCAN+rVV10 had the right sign in 8, and was off by 0.39 eV (72%) on average. The references are all one laboratory's, from growth that may not have reached equilibrium, and no compound was checked. RPBE has no dispersion term, so can put a state that dispersion binds, as it does a large adsorbed molecule, far too high. The methods' agreement is therefore also counted without it. "], "members": [{"member": "As", "r²SCAN+rVV10": -0.04, "HSE06-D3(BJ)": -0.06, "rev-vdW-DF2": -0.02, "RPBE": -0.03, "ωB97M-V": -0.05}, {"member": "Bi", "r²SCAN+rVV10": -0.03, "HSE06-D3(BJ)": -0.01, "rev-vdW-DF2": -0.03, "RPBE": -0.03, "ωB97M-V": -0.02}, {"member": "C", "note": "The program warned of one of its states in HSE06-D3(BJ).", "r²SCAN+rVV10": -0.37, "HSE06-D3(BJ)": -0.44, "rev-vdW-DF2": -0.29, "RPBE": -0.31}, {"member": "N", "r²SCAN+rVV10": -0.62, "HSE06-D3(BJ)": -0.69, "rev-vdW-DF2": -0.56, "RPBE": -0.6, "ωB97M-V": -0.65}, {"member": "P", "r²SCAN+rVV10": -0.08, "HSE06-D3(BJ)": -0.11, "rev-vdW-DF2": -0.06, "RPBE": -0.07, "ωB97M-V": -0.09}, {"member": "Si", "note": "The program warned of one of its states in HSE06-D3(BJ).", "r²SCAN+rVV10": -0.06, "HSE06-D3(BJ)": -0.14, "rev-vdW-DF2": 0.0, "RPBE": 0.02}, {"member": "Te", "note": "Its own record lists a doubt. Its deep reference's carrier lies at the surface, so the value depends on that depth. The program warned of one of its states in HSE06-D3(BJ).", "r²SCAN+rVV10": -0.17, "HSE06-D3(BJ)": -0.13, "rev-vdW-DF2": -0.1, "RPBE": -0.06}], "agreement": {"margin": 0.03, "all methods but RPBE": {"on_each_member's_sign": {"agree": 4, "disagree": 0, "too_close_to_tell": 3}, "on_each_pair's_order": {"agree": 14, "disagree": 0, "too_close_to_tell": 7}}, "all methods": {"on_each_member's_sign": {"agree": 4, "disagree": 0, "too_close_to_tell": 3}, "on_each_pair's_order": {"agree": 12, "disagree": 2, "too_close_to_tell": 7}}, "HSE06-D3(BJ) against r²SCAN+rVV10": {"on_each_member's_sign": {"agree": 6, "disagree": 0, "too_close_to_tell": 1}, "on_each_pair's_order": {"agree": 15, "disagree": 0, "too_close_to_tell": 6}, "mean_difference": -0.03, "mean_absolute_difference_as_percent_of_the_mean_size": 24.1, "mean_absolute_difference_in_changes_between_members_as_percent_of_their_mean_size": 23.2}, "rev-vdW-DF2 against r²SCAN+rVV10": {"on_each_member's_sign": {"agree": 4, "disagree": 0, "too_close_to_tell": 3}, "on_each_pair's_order": {"agree": 16, "disagree": 0, "too_close_to_tell": 5}, "mean_difference": 0.0443, "mean_absolute_difference_as_percent_of_the_mean_size": 22.6, "mean_absolute_difference_in_changes_between_members_as_percent_of_their_mean_size": 15.0}, "ωB97M-V against r²SCAN+rVV10": {"on_each_member's_sign": {"agree": 3, "disagree": 0, "too_close_to_tell": 1}, "on_each_pair's_order": {"agree": 5, "disagree": 0, "too_close_to_tell": 1}, "mean_difference": -0.01, "mean_absolute_difference_as_percent_of_the_mean_size": 7.8, "mean_absolute_difference_in_changes_between_members_as_percent_of_their_mean_size": 6.6}, "RPBE against r²SCAN+rVV10": {"on_each_member's_sign": {"agree": 4, "disagree": 0, "too_close_to_tell": 3}, "on_each_pair's_order": {"agree": 14, "disagree": 0, "too_close_to_tell": 7}, "mean_difference": 0.0414, "mean_absolute_difference_as_percent_of_the_mean_size": 21.2, "mean_absolute_difference_in_changes_between_members_as_percent_of_their_mean_size": 20.5}}}]}